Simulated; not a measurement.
{"formula": "Li3RuO4", "space_group": "P2/c", "property": "relaxed structure and formation energy", "method": {"name": "r²SCAN", "program": "dft", "known_error": "On oxides and halides in our tests, it missed measured formation enthalpies by 0.07 eV per atom and volumes by 1% on average. Its competing phases and elements may have used any of our builds. Put on one zero, their energies agreed within 0.13 meV per atom in nine of ten, but about one magnetic run in fifty ended in another state."}, "notes": ["The hull is built from a list of measured and predicted phases of these elements, in the same method. Most of those were relaxed by a learned potential and then loosely by DFT, which in a few left the potential's cell as it was.", "In our tests the cohesive energies of 22 transition metals missed by 0.4 eV per atom on average, and a compound carries its elements' errors in proportion.", "A label such as Li1 counts that element's sites, in the structure's order.", "The formation energy is relative to bcc Li, hcp Ru and O₂ molecules.", "Its gap is called direct or indirect in the zone of the magnetic cell, which is twice as large as the crystal's primitive cell and folds its bands.", "The calculation leaves out spin–orbit coupling, which is strong on Ru, and can change or remove the moments, and with them the order and any gap.", "r²SCAN can choose the wrong magnetic order, or give one to a crystal that really has none."], "caution": "Some of these results are doubtful; see the notes after them.", "values": {"formation_energy_eV_per_atom": -1.809, "energy_above_hull_meV_per_atom": 0, "cohesive_energy_eV_per_atom": 4.61, "band_gap_eV": 1.48, "gap_is_direct": false, "least_direct_gap_eV": 1.51, "density_g_per_cm3": 4.35, "volume_Å3_per_atom": 8.87, "magnetic_order": "antiferromagnetic", "kind_of_order_is_decided_in_this_method": true, "net_moment_μB_per_formula_unit": 0.0, "dimensions_of_bonding": 3, "is_polar": false, "nearest_neighbours_Å": {"Ru–O": 1.87, "Li–O": 2.03}, "neighbours": {"Li1": "6 O (2 at 2.04, 2 at 2.09 and 2 at 2.25 Å) [LiO₆ octahedron, uneven bonds, angles 81 to 94°]", "Li2": "6 O (2 at 2.03, 2 at 2.09 and 2 at 2.22 Å) [LiO₆ octahedron, angles 83 to 98°]", "Li3": "6 O (2 at 2.05, 2 at 2.11 and 2 at 2.14 Å) [LiO₆ octahedron, angles 83 to 96°]", "Ru": "6 O (2 at 1.87, 2 at 1.97 and 2 at 2.05 Å) [RuO₆ octahedron, angles 81 to 94°]", "O1": "1 Ru at 1.87 Å and 5 Li at 2.03 to 2.14 Å", "O2": "2 Ru at 1.97 and 2.05 Å and 4 Li at 2.09 to 2.25 Å"}, "shortest_distances_of_other_pairs_Å": {"Li–Li": 2.76, "Li–Ru": 2.79, "Ru–Ru": 3.05}, "lowest_mixture_of_other_formulas": [{"formula": "Li35Ru12O48", "space_group": "C2", "share_of_atoms": 0.848, "formation_energy_eV_per_atom": -1.782, "structure_is_from": "the Materials Project"}, {"formula": "Li5RuO5", "space_group": "C2/m", "share_of_atoms": 0.098, "formation_energy_eV_per_atom": -1.85, "structure_is_from": "Alexandria"}, {"formula": "Li2RuO3", "space_group": "C2/m", "share_of_atoms": 0.054, "formation_energy_eV_per_atom": -1.718, "structure_is_from": "OQMD"}], "energy_above_that_mixture_meV_per_atom": -23}, "measured": ["Measured at 293 K: a = 5.106 Å, b = 5.854 Å, c = 5.106 Å and β = 110.04° (Bush et al., Journal of Materials Chemistry 5, 1269, 1995; COD 7228418). The relaxed volume is 1.1% smaller. In the measured cell, the relaxed fractional coordinates put the farthest atom 0.35 Å from its measured place. One Li atom's nearest neighbours in the measured crystal include O at 1.81 Å, and in the relaxed one those two lie 2.09 Å apart.", "The measured magnetic order is antiferromagnetic, at 10 K, by neutron diffraction, on a powder (Manuel et al., Physical Review B, 2011).", "The measured Néel temperature is 40 K, by neutron diffraction, on a powder (Manuel et al., Physical Review B, 2011).", "The measured top of the magnon band is 8.5 meV, at 5 K, by inelastic neutron scattering, on a powder (Manuel et al., Physical Review B, 2011).", "A real order can be non-collinear, or repeat over a longer distance than any of the few arrangements that are calculated.", "Measured: volume 8.96 Å³/atom (293 K, diffraction)."], "structure": {"cell": {"a": 5.085, "b": 5.857, "c": 5.077, "beta": 110.24}, "sites": [["Li", "2e", 0, 0.1051, 0.25], ["Li", "2e", 0, 0.6345, 0.25], ["Li", "2f", 0.5, 0.879, 0.25], ["Ru", "2f", 0.5, 0.3553, 0.25], ["O", "4g", 0.2574, 0.1377, 0.0198], ["O", "4g", 0.2748, 0.3893, 0.4939]], "relaxed_in": "r²SCAN", "before_relaxation": {"source": "a measured one from the Crystallography Open Database", "space_group": "P2/c", "cell": {"a": 5.106, "b": 5.854, "c": 5.106, "beta": 110.04}, "sites": [["Li", "2e", 0, 0.046, 0.25], ["Li", "2e", 0, 0.684, 0.25], ["Li", "2f", 0.5, 0.921, 0.25], ["Ru", "2f", 0.5, 0.3645, 0.25], ["O", "4g", 0.249, 0.1292, 0.012], ["O", "4g", 0.273, 0.3844, 0.502]]}}, "notes_on_the_results": {"notes": ["DFT reaches this structure both by itself and after a learned potential has taken the relaxation's first steps. No distortion of lower symmetry was looked for, except any that an order of spins or orbitals brings, so the crystal may be unstable against one.", "Through its 6 O, Li1 shares edges with 10 Li and 2 Ru, and corners with 2 Li (Li–O–Li 171°) and 4 Ru. Through its 6 O, Li2 shares edges with 8 Li and 4 Ru, and corners with 4 Li (Li–O–Li 172 to 173°) and 2 Ru. Through its 6 O, Li3 shares edges with 8 Li and 4 Ru, and corners with 6 Li (Li–O–Li 171 to 173°). Through its 6 O, Ru shares edges with 10 Li and 2 Ru, and corners with 6 Li.", "Another structure of this formula, one built by analogy in space group Cmmm, lies 56 meV per atom above the crystal.", "The relaxed crystal is itself among the listed phases, one from the Materials Project, and the Materials Project or the COD lists a sample in its space group.", "Without a U, the gap in r²SCAN of a compound with moments on an open d shell can be several times too narrow."]}, "run_times": {"relaxation_and_ground_state": ["r²SCAN single point, 3 runs (16 atoms): from 5 s (128 k-points, light settings) to 13 s (60 k-points, spin-polarised) on 4 vCPUs (AMD EPYC), summing to 26 s.", "r²SCAN single point, 19 runs (spin-polarised): from 6 s to 13 s (both of those: 32 atoms, 72 k-points, light settings) on 16 vCPUs, summing to 2.9 min.", "r²SCAN relaxation, 3 runs (spin-polarised): from 8 s (16 atoms, 128 k-points, 8 steps) to 10 s (32 atoms, 36 k-points, 7 steps) on 16 vCPUs (AMD EPYC), summing to 28 s.", "r²SCAN single point with band energies, 3 runs (32 atoms, 144 k-points, spin-polarised): from 13 s (bands at 10 k-points) to 28 s (bands at 66 k-points) on 16 vCPUs (AMD EPYC), summing to 63 s.", "Together these used 72 vCPU-minutes."]}}